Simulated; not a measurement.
{"formula": "Nb14RhZn", "space_group": "Cmmm", "property": "relaxed structure and formation energy", "method": {"name": "r²SCAN", "program": "dft", "known_error": "On alloys and other crystals with few anions or none in our tests, it missed measured formation enthalpies by 0.05 eV per atom and volumes by 1.5% on average. Its competing phases and elements may have used any of our builds. Put on one zero, their energies agreed within 0.13 meV per atom in nine of ten, but about one magnetic run in fifty ended in another state."}, "notes": ["A learned potential took the relaxation's first steps, and DFT finished it. No distortion of lower symmetry was looked for, except any that an order of spins or orbitals brings, so the crystal may be unstable against one.", "The hull is built from a list of measured and predicted phases of these elements, in the same method. Most of those were relaxed by a learned potential and then loosely by DFT, which in a few left the potential's cell as it was.", "In our tests the cohesive energies of 22 transition metals missed by 0.4 eV per atom on average, and a compound carries its elements' errors in proportion.", "The states at the Fermi level are averaged over about 0.1 eV.", "A label such as Nb1 counts that element's sites, in the structure's order.", "The formation energy is relative to bcc Nb, fcc Rh and hcp Zn.", "Our list of phases has no other structure of this formula, so none was compared."], "structure": {"cell": {"a": 6.66, "b": 9.175, "c": 9.151}, "sites": [["Nb", "2a", 0, 0, 0], ["Nb", "2b", 0.5, 0, 0], ["Nb", "4e", 0.25, 0.25, 0], ["Nb", "4f", 0.25, 0.25, 0.5], ["Nb", "8n", 0, 0.2464, 0.2572], ["Nb", "8o", 0.256, 0, 0.2559], ["Rh", "2c", 0.5, 0, 0.5], ["Zn", "2d", 0, 0, 0.5]], "relaxed_in": "r²SCAN", "before_relaxation": {"source": "a calculated one from the Alexandria database", "space_group": "Cmmm", "cell": {"a": 6.702, "b": 9.254, "c": 9.19}, "sites": [["Nb", "2a", 0, 0, 0], ["Nb", "2b", 0.5, 0, 0], ["Nb", "4e", 0.25, 0.25, 0], ["Nb", "4f", 0.25, 0.25, 0.5], ["Nb", "8n", 0, 0.2464, 0.2565], ["Nb", "8o", 0.2561, 0, 0.2551], ["Rh", "2c", 0.5, 0, 0.5], ["Zn", "2d", 0, 0, 0.5]]}}, "values": {"formation_energy_eV_per_atom": -0.075, "energy_above_hull_meV_per_atom": 39, "cohesive_energy_eV_per_atom": 6.13, "band_gap_eV": 0.0, "states_at_fermi_level_per_eV_per_atom": 0.85, "unenhanced_sommerfeld_coefficient_mJ_per_K2_per_mol_of_atoms": 2.0, "density_g_per_cm3": 8.72, "volume_Å3_per_atom": 17.48, "magnetic_order": "none", "dimensions_of_bonding": 3, "is_polar": false, "nearest_neighbours_Å": {"Nb–Rh": 2.76, "Nb–Nb": 2.78, "Nb–Zn": 2.81}, "neighbours": {"Nb1, Nb2 and Nb3": "14 Nb (8 at 2.83 to 2.90 and 6 at 3.26 to 3.33 Å)", "Nb4": "10 Nb (4 at 2.78, 4 at 3.20 and 2 at 3.33 Å), 2 Rh at 2.83 Å and 2 Zn at 2.83 Å", "Nb5": "12 Nb (8 at 2.78 to 2.88 and 4 at 3.26 to 3.33 Å), 1 Zn at 3.17 Å and 1 Rh at 3.22 Å", "Nb6": "1 Rh at 2.76 Å, 1 Zn at 2.81 Å and 12 Nb at 2.83 to 3.41 Å", "Rh": "12 Nb (4 at 2.76, 4 at 2.83 and 4 at 3.22 Å)", "Zn": "12 Nb (4 at 2.81, 4 at 2.83 and 4 at 3.17 Å)"}, "shortest_distances_of_other_pairs_Å": {"Rh–Zn": 3.33}, "lowest_mixture_of_other_formulas": [{"formula": "Nb15Rh", "space_group": "Pm-3m", "share_of_atoms": 0.735, "formation_energy_eV_per_atom": -0.09, "structure_is_by_analogy": true}, {"formula": "Nb8Rh", "space_group": "I4/mmm", "share_of_atoms": 0.149, "formation_energy_eV_per_atom": -0.157, "structure_is_from": "OQMD"}, {"formula": "Nb6Zn7", "space_group": "R-3m", "share_of_atoms": 0.116, "formation_energy_eV_per_atom": -0.204, "structure_is_from": "the Materials Project"}], "energy_above_that_mixture_meV_per_atom": 39}, "notes_on_the_results": {"notes": ["No lower state came from starting with parallel or opposed spins."]}, "run_times": {"relaxation_and_ground_state": ["The learned potential PET-MAD, first guess at the structure, which DFT may not use (16 atoms): 13 s on 4 vCPUs (AMD EPYC).", "r²SCAN single point, 4 runs (16 atoms): from 16 s (144 k-points, light settings) to 39 s (32 k-points, spin-polarised) on 4 vCPUs (Intel Xeon), summing to 90 s.", "r²SCAN single point, 18 runs: from 7 s (16 atoms, 144 k-points, spin-polarised, light settings) to 71 s (32 atoms, 72 k-points, spin-polarised, light settings) on 16 vCPUs, summing to 6.5 min.", "r²SCAN relaxation, 2 runs (16 atoms): 19 s (144 k-points, 6 steps) and 48 s (800 k-points, 4 steps) on 16 vCPUs (Intel Xeon).", "r²SCAN single point with band energies (16 atoms, 144 k-points, bands at 140 k-points): 20 s on 16 vCPUs (Intel Xeon).", "Together these used 2.2 vCPU-hours."]}}